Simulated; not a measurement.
{"material": "amorphous C₈₀Si₂₀ at 3.101 g/cm³", "nominal_atomic_percent": {"C": 80.0, "Si": 20.0}, "how_its_cells_were_made": "Learned potentials (NEPs) cooled 6 melts of about 100 atoms (starting temperature 4600 to 5400 K) at 10 to 170 K/ps, at the stated density. Of several coolings of each, the amorphous one of lowest energy was annealed by the learned potential PET-MAD. The amorphous ones were 6 from NEP89. VASP, in r²SCAN+rVV10 without spin, then relaxed each glass's atoms at 0 K. Springs hindered gas molecules from forming while it was hot. The density is an input. So fast a quench leaves far more dangling bonds than a real film has, and the composition may really crystallise or unmix.", "cell": "Number 5 of 6. One cell's values scatter about the glass's.", "atoms_in_the_cell": {"C": 80, "Si": 20}, "structure": {"method": "A learned potential's quench, last relaxed in r²SCAN+rVV10 by our DFT code.", "cubic_cell_side_angstrom": 9.342, "positions_angstrom": {"C": [[2.73, 0.24, 5.05], [0.25, 7.24, 7.25], [4.51, 5.25, 2.96], [2.29, 2.58, 1.31], [6.41, 6.53, 2.3], [0.25, 1.64, 8.31], [5.88, 5.15, 2.53], [6.58, 1.31, 0.78], [3.82, 6.55, 2.63], [0.91, 1.66, 3.25], [8.53, 5.85, 3.27], [2.15, 6.33, 8.26], [0.73, 3.13, 6.21], [4.51, 5.05, 4.39], [7.92, 5.77, 4.46], [2.34, 4.96, 1.1], [3.44, 0.58, 6.37], [8.05, 5.69, 0.79], [9.29, 5.92, 7.39], [7.63, 1.88, 3.02], [0.27, 3.92, 2.05], [0.6, 0.19, 6.36], [1.39, 0.28, 2.71], [6.1, 9.21, 5.08], [2.06, 8.94, 8.3], [5.72, 8.66, 3.78], [6.12, 7.33, 3.55], [0.95, 5.23, 1.59], [2.23, 2.77, 6.19], [4.78, 0.19, 2.91], [3.09, 5.82, 0.01], [3.71, 4.64, 8.53], [3.26, 3.96, 6.19], [5.53, 1.6, 7.91], [0.21, 3.11, 7.73], [2.0, 3.7, 0.4], [5.59, 5.44, 5.28], [0.41, 5.12, 3.01], [0.96, 2.56, 2.06], [0.63, 7.95, 4.9], [8.4, 8.02, 2.01], [3.46, 4.37, 4.86], [1.17, 4.78, 4.26], [1.31, 0.77, 7.57], [3.18, 2.22, 8.38], [4.9, 3.84, 8.88], [7.25, 3.39, 8.8], [1.32, 7.59, 8.35], [2.4, 3.98, 3.94], [8.75, 1.38, 3.84], [2.27, 0.12, 0.36], [2.89, 7.13, 3.39], [9.13, 8.15, 6.19], [8.19, 3.76, 7.76], [4.94, 5.78, 6.63], [6.68, 5.85, 0.05], [0.29, 4.2, 5.31], [0.56, 7.31, 0.24], [0.9, 5.39, 8.38], [2.66, 3.59, 8.53], [3.39, 8.74, 7.4], [0.25, 8.2, 1.13], [1.21, 3.95, 8.46], [6.52, 2.84, 3.46], [0.18, 5.9, 0.4], [2.96, 1.44, 0.47], [7.92, 6.54, 2.12], [1.09, 0.05, 1.24], [6.79, 1.9, 8.71], [6.66, 6.51, 4.74], [6.17, 4.37, 9.09], [8.13, 5.07, 7.0], [8.3, 4.74, 5.45], [6.61, 4.02, 2.59], [5.94, 6.93, 0.92], [1.46, 9.09, 5.34], [4.61, 2.56, 8.32], [3.97, 4.75, 7.08], [2.55, 1.61, 7.11], [7.72, 1.68, 1.63]], "Si": [[6.64, 3.55, 5.32], [7.93, 3.9, 1.33], [4.74, 1.98, 3.65], [6.95, 8.62, 0.93], [4.8, 0.79, 1.13], [4.08, 7.22, 0.89], [1.92, 6.55, 4.82], [7.2, 8.02, 5.83], [2.36, 2.17, 4.39], [8.83, 1.68, 5.65], [6.58, 6.07, 7.55], [7.96, 1.04, 7.63], [0.05, 1.53, 0.81], [3.03, 8.95, 3.34], [3.28, 3.91, 2.33], [5.21, 1.28, 5.92], [4.94, 9.11, 8.39], [9.21, 8.85, 3.47], [7.09, 8.31, 8.08], [3.24, 6.91, 6.75]]}}, "density": {"method": "It's an input.", "g_per_cm3": 3.1}, "pressure": {"method": "The static pressure at that density, in r²SCAN+rVV10 by our DFT code.", "known_error": "It was within 1.5 GPa of VASP's in 19 films. It depends on the quench, and isn't a prediction of a deposited film's stress.", "caution": "Some of these results are doubtful; see the notes after them.", "gpa": 10.6, "notes_on_the_results": {"caution": ["At this density the quenched network is strongly compressed, so the values below aren't those of a film that is free of stress."]}}, "thermal_conductivity": {"method": "Calculated by the harmonic theory of Allen and Feldman, in r²SCAN+rVV10 without spin, by our plane-wave PAW DFT code. That relaxed the cell's atoms again at its volume, to 0.003 eV/Å, and found its force constants by perturbation theory, at 500 eV and the k-point (¼, ¼, ¼). They were interpolated to 4×4×4 wavevectors. The long-ranged forces of the Born charges are left out in this cell, where the filled and empty levels at that k-point, which may be a defect's, lie within 0.5 eV, and the levels there are smeared by 0.05 eV. A mode's diffusivity sums its couplings to the others by the heat flux, and we gave that sum's delta function a Gaussian's standard deviation of 2.4 meV, which is four spacings of the lower half of the modes. The modes have Bose–Einstein statistics, and the structure is frozen at every temperature. Anharmonicity, the long free paths of sound waves, any electrons' heat and a film's interfaces are left out.", "known_error": "It failed its check, and can read far too low. For 17 films of silicon nitride, silicon and carbon at room temperature, it gave a median 0.7 of the measured value, and 0.4 to 1.0 for eight in ten. It told them apart no better than one constant does. Hydrogenated silicon came out at a third of the measured value, and a bulk diamond-like carbon at under a tenth. Three carbon films read 0.8 to 1.5 at room temperature, and 0.4 to 0.9 at 100 K.", "cautions": ["Some of these results are doubtful; see the notes after them."], "at_300_k_w_per_m_k": 1.39, "along_x_y_and_z_at_300_k_w_per_m_k": [1.36, 1.32, 1.5], "by_temperature_w_per_m_k": {"100 K": 0.418, "150 K": 0.728, "200 K": 0.998, "250 K": 1.22, "300 K": 1.39, "400 K": 1.64, "500 K": 1.79, "600 K": 1.89}, "notes_on_the_results": {"cautions": ["In this cell, halving or doubling the Gaussian changes the value at 100 K by 27%."]}}, "run_times": ["r²SCAN+rVV10 relaxation, perturbation theory and Allen–Feldman sums in our DFT code (100 atoms): 292 s on 16 vCPUs (AMD EPYC)."]}